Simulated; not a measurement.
{"formula": "ZnCr2(PO4)2", "space_group": "C2/c", "property": "effective masses", "method": {"name": "r²SCAN+U without spin–orbit coupling or phonons, as the bare bands' conductivity masses, averaged over each edge's carriers at 300 K", "program": "The DFT code and BoltzTraP2 26.3.1"}, "notes": ["A carrier's mass is the harmonic mean over directions.", "The distance to the next band is the least at one k-point, among the states within 0.1 eV of the edge.", "A density-of-states mass is that of one band with both spins which would hold as many carriers.", "The moments are held in their order, which a real crystal may have lost at 300 K. Another order, even of nearly the same energy, can halve or double a heavy mass.", "Values are capped at 50 mₑ. A heavier mass is only rough, and the interpolation's noise can make it far too light.", "These masses can depend strongly on the U, and with the same U two codes differed by a quarter in one of our tests. Real carriers in such a crystal may hop as small polarons, which are left out.", "Coordinates of k are in the reciprocal axes of the conventional cell.", "The remaining notes are on the crystal's structure and ground state.", "In our tests on oxides, the gap in r²SCAN with a U missed measured ones by 0.5 eV on average, and was about as often too wide as too narrow.", "r²SCAN+U can choose the wrong magnetic order, or give one to a crystal that really has none."], "caution": "Some of these results are doubtful; see the notes after them.", "values": {"electron_mass_mₑ": 3.4, "electron_masses_by_direction_mₑ": {"along b": 2.3, "along c": 2.4, "normal to the bc plane": 40}, "electron_density_of_states_mass_mₑ": 2.3, "effective_density_of_conduction_states_at_300_K_per_cm3": 8.7e+19, "conduction_bottom_at": "Γ", "distance_to_the_next_conduction_band_of_its_spin_eV": 0.0, "distance_to_the_conduction_bottom_of_the_other_spin_eV": 0.15, "hole_mass_mₑ": 18, "hole_masses_by_direction_mₑ": {"along b": 6.6, "along c": "over 50", "normal to the bc plane": "over 50"}, "hole_density_of_states_mass_mₑ": 9.6, "effective_density_of_valence_states_at_300_K_per_cm3": 7.4e+20, "valence_top_at": "zone-boundary point k = (0.5, 0.5, 0)", "distance_to_the_next_valence_band_of_its_spin_eV": 0.0, "distance_to_the_valence_top_of_the_other_spin_eV": 0.51}, "structure": {"cell": {"a": 18.363, "b": 5.079, "c": 15.96, "beta": 121.75}, "sites": [["Zn", "8f", 0.1159, 0.1771, 0.132], ["Cr", "4c", 0.25, 0.25, 0], ["Cr", "4e", 0, 0.2427, 0.25], ["Cr", "8f", 0.1073, 0.254, 0.4737], ["P", "8f", 0.0098, 0.2813, 0.6], ["P", "8f", 0.2083, 0.237, 0.3583], ["O", "8f", 0.0148, 0.4185, 0.1271], ["O", "8f", 0.0194, 0.0964, 0.6783], ["O", "8f", 0.0789, 0.2591, 0.9961], ["O", "8f", 0.0841, 0.2113, 0.5836], ["O", "8f", 0.1239, 0.2851, 0.3582], ["O", "8f", 0.1949, 0.3019, 0.2587], ["O", "8f", 0.2242, 0.0726, 0.5606], ["O", "8f", 0.2592, 0.4578, 0.1094]], "relaxed_in": "r²SCAN+U (U = 1 eV on Cr)", "starting_structure": "a calculated one from the Materials Project"}, "ground_state": {"method": "r²SCAN+U", "program": "dft", "energy_above_hull_meV_per_atom": 96, "magnetic_order": "ferrimagnetic"}, "notes_on_the_results": {"notes": ["Holes, whose edge lies at the zone-boundary point k = (0.5, 0.5, 0): 6.58 mₑ along b, 72 along c and over 3900 normal to the bc plane, with a harmonic mean of 18.1. Their density-of-states mass, that of one band with both spins which would hold as many carriers as all their valleys do, is 9.56 mₑ. At the edge's own wavevector, the next band of its spin lies 0.01 eV lower. Among the states within 0.1 eV of the edge, that vertical distance falls to zero. The other spin's edge lies about 0.51 eV lower.", "The gap of these bands, 1.90 eV, is well under HSE06's, 3.41, but HSE06 can overstate the gaps of such compounds, so either may be the nearer."], "on_the_method": {"known_error": "We have no test on magnets or on bands as narrow as its electrons' and holes', whose masses depend strongly on the functional and the U, and whose real carriers often hop as small polarons."}}, "run_times": {"this_property": ["r²SCAN+U single point with band energies, 5 runs (52 atoms, 80 k-points, spin-polarised): from 98 s (bands at 35 k-points) to 12 min (bands at 320 k-points) on 16 vCPUs (Intel Xeon), summing to 29 min.", "BoltzTraP2, band interpolation and Boltzmann transport (52 atoms, 11 bands, 307 irreducible k-points): 4 s on 4 vCPUs (Intel Xeon).", "Together these used 7.6 vCPU-hours."]}}